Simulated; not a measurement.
{"series": "Capture at the (+2/+1) level of Sb on an anion's site, in several hosts", "what_changes": "the host", "about": "These values are gathered from the members' own records, and the series may have further members that aren't given here. A pair of members is compared in the methods that have both. The methods disagree on it if two put it in opposite orders, each by more than any stated margin, and it's otherwise too close to tell if one is within that margin. Signs are counted likewise. A percentage is null where the mean size is within the margin. Agreement between methods doesn't show that they're right.", "quantities": [{"quantity": "the level above the valence band, in eV", "methods_and_checks": ["DFT, in supercells of 120 to 224 sites, with the screened hybrid HSE06, r²SCAN with 1/ε∞ of exact exchange (DD-r²SCAN), the middle-range hybrid HISS and plain r²SCAN. Each has its own band edges and its own curves, along the line between the two charges' minima. A small v is a vacancy. HSE06's levels passed their lab check, missing 55 measured ones, mostly in Si, Ge and GaN, by 0.13 eV on average (10% of the gap), while HISS's and r²SCAN's failed it. HSE06's differences within a host missed by 0.14 eV, nearly their own mean size, its only three in oxides were about 0.4 eV too shallow, and no gate oxide or silicon nitride was checked."], "members": [{"member": "Sb_N in wurtzite GaN", "note": "Its own record has further notes.", "HSE06": 0.54, "DD-r²SCAN": 0.75, "HISS": 0.77, "r²SCAN": 0.14}, {"member": "Sb_N in wurtzite AlN", "note": "Its own record has further notes.", "HSE06": 1.39, "DD-r²SCAN": 1.86, "HISS": 1.74, "r²SCAN": 0.94}, {"member": "Sb_N in β-Si₃N₄", "note": "It lies on site 2 of N's 2 kinds (3 Si at a mean 1.74 Å in the crystal). +1 is never the stable charge. Its own record has further notes. In Sb_N(+2), Sb has left its site. In Sb_N(+1), Sb has left its site.", "HSE06": 1.97, "DD-r²SCAN": 2.38, "HISS": 2.38, "r²SCAN": 1.33}], "agreement": {"margin": 0.03, "all methods": {"on_each_member's_sign": {"agree": 3, "disagree": 0}, "on_each_pair's_order": {"agree": 3, "disagree": 0}}, "DD-r²SCAN against HSE06": {"on_each_member's_sign": {"agree": 3, "disagree": 0}, "on_each_pair's_order": {"agree": 3, "disagree": 0}, "mean_difference": 0.363, "mean_absolute_difference_as_percent_of_the_mean_size": 27.9, "mean_absolute_difference_in_changes_between_members_as_percent_of_their_mean_size": 18.2}, "HISS against HSE06": {"on_each_member's_sign": {"agree": 3, "disagree": 0}, "on_each_pair's_order": {"agree": 3, "disagree": 0}, "mean_difference": 0.33, "mean_absolute_difference_as_percent_of_the_mean_size": 25.4, "mean_absolute_difference_in_changes_between_members_as_percent_of_their_mean_size": 12.6}, "r²SCAN against HSE06": {"on_each_member's_sign": {"agree": 3, "disagree": 0}, "on_each_pair's_order": {"agree": 3, "disagree": 0}, "mean_difference": -0.497, "mean_absolute_difference_as_percent_of_the_mean_size": 38.2, "mean_absolute_difference_in_changes_between_members_as_percent_of_their_mean_size": 16.8}}}, {"quantity": "the mean of the two charges' relaxation energies, in eV", "methods_and_checks": ["DFT, in supercells of 120 to 224 sites, with the screened hybrid HSE06, r²SCAN with 1/ε∞ of exact exchange (DD-r²SCAN), the middle-range hybrid HISS and plain r²SCAN. Each has its own band edges and its own curves, along the line between the two charges' minima. A small v is a vacancy. These missed their lab check: 20 in HSE06, mostly in GaN, were too large by 0.17 eV on average (53% of their mean), as an offset and not a factor, though changes within a host were good to 28%."], "members": [{"member": "Sb_N in wurtzite GaN", "note": "Its own record has further notes.", "HSE06": 0.49, "DD-r²SCAN": 0.5, "HISS": 0.55, "r²SCAN": 0.4}, {"member": "Sb_N in wurtzite AlN", "note": "Its own record has further notes.", "HSE06": 0.65, "DD-r²SCAN": 0.68, "HISS": 0.71, "r²SCAN": 0.61}, {"member": "Sb_N in β-Si₃N₄", "note": "It lies on site 2 of N's 2 kinds (3 Si at a mean 1.74 Å in the crystal). +1 is never the stable charge. Its own record has further notes. In Sb_N(+2), Sb has left its site. In Sb_N(+1), Sb has left its site.", "HSE06": 1.23, "DD-r²SCAN": 1.29, "HISS": 1.32, "r²SCAN": 1.2}], "agreement": {"margin": 0.03, "all methods": {"on_each_member's_sign": {"agree": 3, "disagree": 0}, "on_each_pair's_order": {"agree": 3, "disagree": 0}}, "DD-r²SCAN against HSE06": {"on_each_member's_sign": {"agree": 3, "disagree": 0}, "on_each_pair's_order": {"agree": 3, "disagree": 0}, "mean_difference": 0.0333, "mean_absolute_difference_as_percent_of_the_mean_size": 4.2, "mean_absolute_difference_in_changes_between_members_as_percent_of_their_mean_size": 6.8}, "HISS against HSE06": {"on_each_member's_sign": {"agree": 3, "disagree": 0}, "on_each_pair's_order": {"agree": 3, "disagree": 0}, "mean_difference": 0.07, "mean_absolute_difference_as_percent_of_the_mean_size": 8.9, "mean_absolute_difference_in_changes_between_members_as_percent_of_their_mean_size": 4.1}, "r²SCAN against HSE06": {"on_each_member's_sign": {"agree": 3, "disagree": 0}, "on_each_pair's_order": {"agree": 3, "disagree": 0}, "mean_difference": -0.0533, "mean_absolute_difference_as_percent_of_the_mean_size": 6.8, "mean_absolute_difference_in_changes_between_members_as_percent_of_their_mean_size": 8.1}}}, {"quantity": "the classical barrier to capturing an electron, in eV, where the level is in the gap and the curves give one under 2.5", "methods_and_checks": ["DFT, in supercells of 120 to 224 sites, with the screened hybrid HSE06, r²SCAN with 1/ε∞ of exact exchange (DD-r²SCAN), the middle-range hybrid HISS and plain r²SCAN. Each has its own band edges and its own curves, along the line between the two charges' minima. A small v is a vacancy. These missed their lab check: half of 16 in HSE06 were 0.12 to 2.3 eV where the measured activation energy is under 0.09, so a high one doesn't show that the real capture is slow."], "members": [{"member": "Sb_N in wurtzite GaN", "note": "Its own record has further notes. HSE06's, DD-r²SCAN's and r²SCAN's rest on an extended curve."}, {"member": "Sb_N in wurtzite AlN", "note": "Its own record has further notes. HSE06's is over 2.5."}, {"member": "Sb_N in β-Si₃N₄", "note": "It lies on site 2 of N's 2 kinds (3 Si at a mean 1.74 Å in the crystal). +1 is never the stable charge. Its own record has further notes. In Sb_N(+2), Sb has left its site. In Sb_N(+1), Sb has left its site. HSE06's is not found, as too few points count. r²SCAN's rests on an extended curve."}]}, {"quantity": "the classical barrier to capturing a hole, in eV, where the level is in the gap and the curves give one under 2.5", "methods_and_checks": ["DFT, in supercells of 120 to 224 sites, with the screened hybrid HSE06, r²SCAN with 1/ε∞ of exact exchange (DD-r²SCAN), the middle-range hybrid HISS and plain r²SCAN. Each has its own band edges and its own curves, along the line between the two charges' minima. A small v is a vacancy. These missed their lab check: half of 16 in HSE06 were 0.12 to 2.3 eV where the measured activation energy is under 0.09, so a high one doesn't show that the real capture is slow."], "members": [{"member": "Sb_N in wurtzite GaN", "note": "Its own record has further notes. HSE06's, DD-r²SCAN's and HISS's rest on an extended curve.", "HSE06": 0.0, "DD-r²SCAN": 0.05, "HISS": 0.03, "r²SCAN": 0.04}, {"member": "Sb_N in wurtzite AlN", "note": "Its own record has further notes. HSE06's, DD-r²SCAN's, HISS's and r²SCAN's rest on an extended curve.", "r²SCAN": 0.06}, {"member": "Sb_N in β-Si₃N₄", "note": "It lies on site 2 of N's 2 kinds (3 Si at a mean 1.74 Å in the crystal). +1 is never the stable charge. Its own record has further notes. In Sb_N(+2), Sb has left its site. In Sb_N(+1), Sb has left its site.", "r²SCAN": 0.0}]}]}